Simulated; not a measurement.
{"material": "amorphous SiO₂/largely crystalline HfO₂ with an oxide layer of 75% Ho and 25% U", "family": "dipole layers between amorphous silica and largely crystalline hafnia", "design": {"dopant": "U", "codopant": "Ho", "share": 75}, "added_cations_1e14_per_cm2": {"Ho": 5.44, "U": 1.81}, "method": "Learned potentials made this structure. NEP89 quenched the two films, and PET-MAD relaxed them, and then, with every mass set to 25 u, melted the middle of the stack at 5000 K, held it at 3200 K for 4.5 ps, cooled it to 1400 K in 9 ps and then to 100 K, and relaxed it. r²SCAN in our DFT code at 500 eV (PAW, Γ point, dipole correction) then relaxed it for up to 12 steps, towards 0.12 eV/Å. Atoms tagged 0 stayed where the potentials put them, and those tagged 2 moved as one body. The undoped stacks' and crystalline oxides' values were calculated beforehand in our DFT code, with the same PAW files. A threshold shift is the vacuum step of a blank, which is the same stack with a layer of HfO₂, less this stack's. The learned potential is poor for open 4f shells, so it melted Y in place of Ho, and only the DFT relaxation tells the two apart. There Ho is trivalent, with its 4f electrons held in the core, so their levels are left out of the gap.", "check_against_measurements": "This method missed its check: for six elements, differences between mean shifts were 0.32 V off, where 0.25 was allowed and predicting no change gives 0.44. That supports a large change's direction, and not its size. The other quantities are unchecked. No measured shift was compared for Ho. No measured shift was compared for U.", "limits": "There is no silicon channel, gate metal or fixed charge, and the layer was put at the interface by hand. The potentials have no explicit long-range electrostatics. PET-MAD's energies favour large dipoles more than r²SCAN's do, so it probably exaggerates differences between layers. The slab's free faces can set its gap. The melt's height is fixed by an assumed volume for each oxide, which the added thickness mostly repeats.", "note": "This is one small glass. Its step scatters from glass to glass by 0.6 to 1.2 V, depending on the layer, so only the mean of many is a prediction. A state's shares are as our DFT code divides it among the atoms, and another division would give other shares.", "caution": "Some of these results are doubtful; see the notes after them.", "zero_of_the_shifts": "The blank only adds HfO₂ to HfO₂, which should shift nothing, yet its vacuum step lies 0.26 ± 0.05 V from that of the stack with no layer, for an unknown cause. So the zero of these shifts is unsure by about that much, and those from the blank were mostly more negative than the measured ones. This layer's mean shift is negative from the blank and positive from the stack with no layer, so the calculation doesn't show which way it moves a threshold.", "threshold_shift_of_all_cells_V": {"mean": -0.225, "standard_error": 0.073, "cells": 126, "mean_from_the_stack_with_no_layer": 0.042}, "r2SCAN": {"vacuum_step_hafnia_less_silica_eV": -2.17, "slab_gap_eV": 1.906, "highest_filled_state_shares": {"O": 0.94, "Si": 0.02, "Hf": 0.01, "U": 0.02, "Ho": 0.01}, "lowest_empty_state_shares": {"O": 0.09, "Si": 0.0, "Hf": 0.0, "U": 0.9, "Ho": 0.0}, "threshold_shift_V": 0.345, "largest_force_left_eV_per_angstrom": 0.058, "dopants": {"Ho": {"effective_coordination_number": 5.63, "oxygen_bond_angstrom": 2.256, "share_of_its_oxygens_on_Si": 0.21, "share_of_its_oxygens_on_Hf": 0.62}, "U": {"effective_coordination_number": 4.43, "oxygen_bond_angstrom": 2.013, "share_of_its_oxygens_on_Si": 0.22, "share_of_its_oxygens_on_Hf": 0.22}}, "Si_O_Si_bridges": 44, "oxygens_on_one_Si": 8, "O_O_bonds": 0}, "structure_from_the_learned_potentials": {"cell_angstrom": [10.5, 10.5, 29.0], "elements": "O Si O O O O O O Si Si O O O Si O O O Si O O Si O O O Si Si O Si Si Si Si O O O O O O Si Si O Si O Si O O O O O Si Si O O O Si O O O Si O O Si O Si O O Si Si O O O O O Hf O O O Hf O O O O O O O O O Hf O Hf O O O O O O O Hf O O O O O Hf O Hf O O O Hf O Hf Hf Hf O O O Hf O Hf Hf O O O Hf Hf O Hf O Hf O O Hf O O O Hf O Hf Hf Hf O Hf O O O O O U O O O Ho O O O O U Ho Ho O O Ho O O O Ho Ho", "tags": "11000011000111110101000110110001100010001001010111000100100101010110100021211122221122221212212211122111121222221212111121122122212211111212211111111111111111111111111", "positions_angstrom": [[7.903, 2.882, 16.519], [0.756, 1.164, 9.105], [7.84, 9.416, 5.512], [8.157, 5.403, 7.301], [1.144, 0.239, 5.758], [3.814, 4.537, 5.499], [5.971, 8.977, 10.465], [6.57, 0.888, 9.607], [5.002, 1.686, 6.034], [2.759, 5.348, 6.462], [5.724, 2.92, 5.288], [2.82, 0.75, 14.535], [4.112, 10.261, 9.168], [2.986, 9.855, 10.253], [5.399, 5.639, 9.779], [6.506, 5.617, 12.176], [7.448, 3.324, 8.81], [10.164, 5.449, 10.98], [1.737, 1.59, 7.881], [1.692, 0.302, 10.136], [8.158, 5.497, 5.674], [0.932, 2.723, 5.56], [3.029, 6.828, 5.88], [9.229, 4.967, 9.729], [0.968, 7.905, 10.686], [9.995, 9.21, 8.564], [10.114, 8.606, 10.048], [9.707, 2.427, 13.916], [6.322, 9.556, 6.078], [4.019, 7.942, 6.496], [8.679, 4.283, 8.351], [4.398, 7.152, 11.615], [0.857, 6.344, 10.344], [1.177, 5.092, 6.361], [6.14, 9.698, 7.696], [0.122, 8.522, 5.516], [2.493, 2.588, 11.378], [4.744, 5.787, 8.358], [5.435, 4.437, 5.743], [9.903, 0.354, 8.614], [5.145, 5.73, 11.393], [5.652, 0.36, 5.418], [0.051, 3.935, 6.138], [4.11, 4.548, 11.802], [9.838, 3.474, 7.533], [4.943, 2.846, 10.017], [8.956, 8.503, 7.552], [0.261, 2.378, 10.023], [0.88, 2.732, 11.488], [6.128, 2.337, 8.996], [4.578, 7.365, 7.932], [5.369, 8.294, 5.664], [9.338, 4.465, 5.185], [5.013, 8.633, 11.784], [8.583, 6.984, 5.274], [2.973, 9.179, 6.405], [9.488, 6.315, 12.189], [1.333, 9.26, 6.362], [5.412, 1.902, 7.579], [10.215, 6.083, 14.985], [9.041, 8.372, 5.93], [2.382, 8.372, 10.062], [1.845, 1.586, 6.261], [5.553, 8.781, 13.276], [5.596, 4.886, 7.305], [4.079, 2.978, 11.426], [5.738, 10.038, 9.234], [3.397, 1.702, 5.851], [0.406, 4.244, 11.758], [3.217, 5.222, 8.044], [0.969, 8.95, 7.919], [6.674, 5.241, 5.044], [6.597, 7.831, 23.53], [2.612, 5.861, 16.349], [0.053, 6.092, 23.903], [5.565, 2.059, 15.573], [7.426, 1.057, 15.754], [9.437, 2.598, 20.226], [2.495, 9.589, 23.95], [5.3, 9.58, 23.899], [2.814, 4.333, 22.126], [0.094, 4.344, 21.94], [9.39, 9.628, 20.231], [6.993, 7.665, 18.151], [2.496, 6.083, 23.944], [8.069, 0.834, 22.139], [6.595, 0.832, 23.526], [7.741, 9.585, 23.956], [0.264, 4.18, 19.865], [0.1, 0.836, 21.943], [8.475, 3.367, 13.575], [0.045, 2.596, 23.894], [2.819, 0.834, 22.135], [9.452, 7.861, 18.326], [5.35, 7.826, 21.941], [8.072, 7.838, 22.145], [2.896, 2.544, 18.472], [4.244, 6.035, 20.204], [1.545, 0.654, 17.983], [5.343, 4.33, 21.933], [2.489, 2.588, 23.945], [4.212, 2.685, 20.287], [8.156, 2.588, 18.501], [4.895, 9.789, 15.645], [3.177, 6.092, 18.162], [0.102, 7.85, 21.95], [1.81, 4.656, 18.74], [8.066, 4.34, 22.133], [3.934, 6.083, 22.416], [7.736, 2.585, 23.945], [9.184, 6.088, 22.429], [1.346, 4.337, 23.523], [8.11, 9.554, 18.36], [5.349, 0.827, 21.938], [4.382, 7.764, 18.147], [5.298, 6.076, 23.895], [5.563, 0.864, 19.76], [6.702, 9.594, 19.824], [0.245, 8.004, 19.864], [8.217, 6.146, 18.733], [5.294, 2.584, 23.892], [6.906, 0.944, 18.063], [7.756, 9.628, 16.367], [1.352, 7.838, 23.533], [1.346, 0.837, 23.528], [1.775, 7.442, 18.746], [3.935, 9.584, 22.422], [7.741, 6.081, 23.954], [9.179, 2.589, 22.42], [9.607, 4.415, 18.204], [0.051, 9.596, 23.914], [3.93, 2.584, 22.415], [6.856, 6.129, 20.204], [7.007, 4.505, 18.293], [9.397, 0.85, 18.202], [5.596, 7.817, 19.776], [2.128, 2.85, 16.707], [6.592, 4.333, 23.521], [0.29, 0.763, 19.707], [9.188, 9.589, 22.434], [2.82, 7.836, 22.138], [5.563, 4.344, 19.852], [1.441, 2.45, 19.907], [9.705, 6.076, 20.263], [0.959, 8.257, 12.275], [8.291, 7.792, 14.144], [9.3, 1.096, 14.822], [10.287, 7.822, 13.955], [6.677, 0.487, 13.958], [4.146, 0.94, 18.366], [4.259, 9.527, 20.284], [2.97, 9.493, 18.511], [0.309, 3.069, 14.94], [6.54, 5.868, 15.366], [1.425, 9.642, 20.081], [6.726, 2.596, 19.979], [4.707, 0.57, 14.124], [1.026, 1.08, 15.8], [7.963, 5.444, 13.63], [0.524, 9.175, 15.111], [3.793, 9.785, 11.695], [5.945, 4.05, 16.338], [4.401, 4.214, 18.1], [4.714, 2.024, 12.58], [0.145, 1.866, 12.659], [6.41, 8.147, 15.272], [0.84, 4.636, 16.344]]}, "structure_after_r2SCAN": {"cell_angstrom": [10.5, 10.5, 29.0], "elements": "O Si O O O O O O Si Si O O O Si O O O Si O O Si O O O Si Si O Si Si Si Si O O O O O O Si Si O Si O Si O O O O O Si Si O O O Si O O O Si O O Si O Si O O Si Si O O O O O Hf O O O Hf O O O O O O O O O Hf O Hf O O O O O O O Hf O O O O O Hf O Hf O O O Hf O Hf Hf Hf O O O Hf O Hf Hf O O O Hf Hf O Hf O Hf O O Hf O O O Hf O Hf Hf Hf O Hf O O O O O U O O O Ho O O O O U Ho Ho O O Ho O O O Ho Ho", "tags": "11000011000111110101000110110001100010001001010111000100100101010110100021211122221122221212212211122111121222221212111121122122212211111212211111111111111111111111111", "positions_angstrom": [[8.099, 2.953, 15.968], [0.745, 1.184, 9.085], [7.84, 9.416, 5.512], [8.157, 5.403, 7.301], [1.144, 0.239, 5.758], [3.814, 4.537, 5.499], [5.931, 8.984, 10.448], [6.6, 0.897, 9.604], [5.002, 1.686, 6.034], [2.759, 5.348, 6.462], [5.724, 2.92, 5.288], [2.862, 0.759, 14.29], [4.135, 10.389, 9.172], [3.002, 9.936, 10.217], [5.405, 5.635, 9.769], [6.586, 5.814, 12.072], [7.448, 3.324, 8.81], [10.251, 5.55, 10.83], [1.737, 1.59, 7.881], [1.678, 0.353, 10.154], [8.158, 5.497, 5.674], [0.932, 2.723, 5.56], [3.029, 6.828, 5.88], [9.237, 5.006, 9.696], [1.09, 7.922, 10.559], [9.995, 9.21, 8.564], [10.18, 8.64, 10.063], [9.792, 2.562, 13.631], [6.322, 9.556, 6.078], [4.019, 7.942, 6.496], [8.679, 4.283, 8.351], [4.33, 7.144, 11.562], [0.943, 6.387, 10.125], [1.177, 5.092, 6.361], [6.14, 9.698, 7.696], [0.122, 8.522, 5.516], [2.572, 2.755, 11.143], [4.744, 5.787, 8.358], [5.435, 4.437, 5.743], [9.903, 0.354, 8.614], [5.182, 5.779, 11.368], [5.652, 0.36, 5.418], [0.051, 3.935, 6.138], [4.271, 4.544, 11.883], [9.838, 3.474, 7.533], [4.997, 2.924, 9.943], [8.956, 8.503, 7.552], [0.271, 2.472, 9.911], [0.98, 2.878, 11.307], [6.155, 2.334, 8.965], [4.578, 7.365, 7.932], [5.369, 8.294, 5.664], [9.338, 4.465, 5.185], [4.968, 8.609, 11.749], [8.583, 6.984, 5.274], [2.973, 9.179, 6.405], [9.569, 6.495, 11.978], [1.333, 9.26, 6.362], [5.412, 1.902, 7.579], [10.476, 6.384, 14.685], [9.041, 8.372, 5.93], [2.469, 8.443, 9.924], [1.845, 1.586, 6.261], [5.485, 8.719, 13.257], [5.596, 4.886, 7.305], [4.156, 3.032, 11.329], [5.744, 10.066, 9.223], [3.397, 1.702, 5.851], [0.509, 4.379, 11.642], [3.217, 5.222, 8.044], [0.969, 8.95, 7.919], [6.674, 5.241, 5.044], [7.154, 7.95, 22.911], [3.132, 5.924, 15.744], [0.61, 6.212, 23.285], [5.672, 2.039, 15.249], [7.569, 1.086, 15.325], [9.942, 2.694, 19.61], [3.052, 9.708, 23.332], [5.857, 9.699, 23.281], [3.371, 4.452, 21.508], [0.651, 4.463, 21.321], [9.948, 9.77, 19.602], [7.511, 7.754, 17.559], [3.053, 6.202, 23.326], [8.627, 0.953, 21.52], [7.153, 0.951, 22.908], [8.299, 9.704, 23.338], [0.747, 4.292, 19.259], [0.658, 0.954, 21.324], [8.573, 3.476, 13.193], [0.603, 2.715, 23.275], [3.376, 0.953, 21.517], [9.973, 7.974, 17.736], [5.908, 7.944, 21.323], [8.629, 7.957, 21.527], [3.357, 2.644, 17.858], [4.769, 6.174, 19.588], [2.11, 0.805, 17.426], [5.9, 4.449, 21.315], [3.047, 2.707, 23.327], [4.726, 2.806, 19.698], [8.632, 2.73, 17.9], [4.834, 9.818, 15.607], [3.674, 6.211, 17.536], [0.659, 7.969, 21.332], [2.247, 4.862, 18.15], [8.623, 4.459, 21.515], [4.491, 6.202, 21.798], [8.294, 2.704, 23.326], [9.741, 6.207, 21.811], [1.903, 4.456, 22.904], [8.631, 9.629, 17.793], [5.906, 0.946, 21.32], [4.99, 7.805, 17.433], [5.856, 6.195, 23.277], [6.077, 0.96, 19.185], [7.254, 9.665, 19.259], [0.821, 8.137, 19.227], [8.722, 6.236, 18.14], [5.852, 2.702, 23.274], [7.441, 1.019, 17.566], [7.954, 9.678, 15.894], [1.909, 7.957, 22.915], [1.904, 0.956, 22.909], [2.34, 7.624, 18.068], [4.492, 9.703, 21.803], [8.299, 6.2, 23.336], [9.736, 2.708, 21.801], [10.057, 4.502, 17.592], [0.609, 9.715, 23.296], [4.487, 2.703, 21.797], [7.399, 6.247, 19.628], [7.453, 4.628, 17.716], [9.977, 1.004, 17.49], [6.113, 7.912, 19.171], [2.419, 3.01, 16.177], [7.149, 4.452, 22.903], [0.835, 0.875, 19.098], [9.745, 9.708, 21.815], [3.377, 7.955, 21.52], [6.054, 4.45, 19.262], [1.951, 2.594, 19.321], [10.241, 6.188, 19.641], [1.18, 8.201, 12.17], [8.315, 7.866, 13.938], [9.396, 1.16, 14.406], [10.232, 8.126, 13.662], [6.675, 0.39, 13.646], [4.67, 1.094, 17.815], [4.795, 9.604, 19.608], [3.575, 9.634, 17.729], [0.306, 3.229, 14.722], [6.741, 5.954, 15.082], [1.985, 9.764, 19.409], [7.238, 2.721, 19.384], [4.728, 0.52, 13.926], [1.107, 1.25, 15.506], [8.118, 5.569, 13.389], [0.587, 9.33, 14.879], [3.777, 9.795, 11.676], [6.212, 4.075, 15.853], [4.821, 4.299, 17.552], [4.718, 1.985, 12.416], [0.332, 1.977, 12.484], [6.406, 8.14, 15.265], [1.254, 4.85, 15.814]]}, "notes_on_the_results": {"known_limit": "Where our DFT code holds a lanthanide's 4f shell in the core, it uses pslibrary's PAW files with an added f projector. That projector was set by agreement with VASP, so a repeat in VASP isn't wholly independent. "}, "run_times": ["melt and quench of 2 cells with the learned potential PET-MAD, 64 runs (167 atoms): 2,405 to 5,706 s each on 4 vCPUs (AMD EPYC, Intel Xeon).", "r²SCAN relaxation in our DFT code, 128 runs (167 atoms): 357 to 2,439 s each on 16 vCPUs (AMD EPYC, Intel Xeon).", "HSE06 single point in our DFT code, 4 runs (167 atoms): 671 to 1,507 s each on 16 vCPUs (AMD EPYC, Intel Xeon)."]}